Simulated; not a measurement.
{"formula": "Ba2Nd2Co4O11", "space_group": "P2/m", "property": "magnetic ordering temperature, exchange couplings and magnons", "method": {"name": "r²SCAN linear response, with a classical Monte Carlo", "program": "Our DFT code and UppASD 6.0.2", "known_error": "For each of ten metals of 3d elements in our tests, it gave too high an ordering temperature, by a factor of up to two, and for SrFeO₃ by four."}, "notes": ["These values belong to the calculated collinear order, which may well not be the real one, and another order would have others.", "The spins are turned slightly, with all the electrons free to relax, and the energy is mapped on E = −Σ J e·e over pairs of unit vectors, so a positive J favours parallel spins.", "The response is on a k-mesh of 200 points, with 392 empty bands and a smearing of 0.1 eV.", "The response leaves out the U with which the crystal was relaxed.", "The model leaves out anisotropy, which can hold a collinear order against a small gain.", "The Curie–Weiss temperature is much rougher than an ordering temperature, and can have the wrong sign where couplings compete.", "A coupling's neighbours are the number of such pairs that an atom of its first site has, on average.", "An element's sites are numbered as they come in the structure.", "The remaining notes are on the crystal's structure and ground state.", "A real form can lie above another if it is made at high pressure or temperature. DFT can also misrank two forms, as r²SCAN puts rutile above anatase, and hcp Co above bcc.", "Nd is calculated as trivalent, with its 4f electrons held in the core, so their moment and levels are left out. Its PAW file is pslibrary's, regenerated with an added f projector that was set by agreement with VASP.", "r²SCAN+U can choose the wrong magnetic order, or give one to a crystal that really has none.", "With a U, an order of the d orbitals can distort a crystal far more than it really does."], "caution": "Some of these results are doubtful; see the notes after them.", "values": {"neel_temperature_without_4f_moments_K": null, "mean_field_temperature_without_4f_moments_K": null, "curie_weiss_temperature_without_4f_moments_K": -125, "model_keeps_the_order": false, "magnon_bandwidth_meV": null, "mean_spins_with_what_they_induce_μB": {"Co1": 2.41, "Co2": 3.17}, "chief_couplings": [{"pair": "Co2–Co2", "distance_Å": 3.78, "neighbours": 1, "spins": "opposed", "J_meV": -2.7}, {"pair": "Co2–Co2", "distance_Å": 3.89, "neighbours": 1, "spins": "opposed", "J_meV": -97.8}, {"pair": "Co2–Co2", "distance_Å": 3.94, "neighbours": 2, "spins": "parallel", "J_meV": 22.2}, {"pair": "Co1–Co1", "distance_Å": 3.82, "neighbours": 1, "spins": "parallel", "J_meV": 50.6}, {"pair": "Co1–Co1", "distance_Å": 3.86, "neighbours": 1, "spins": "parallel", "J_meV": 54.1}, {"pair": "Co1–Co1", "distance_Å": 3.94, "neighbours": 2, "spins": "parallel", "J_meV": 28.2}, {"pair": "Co1–Co2", "distance_Å": 3.92, "neighbours": 1, "spins": "opposed", "J_meV": -35.2}, {"pair": "Co1–Co2", "distance_Å": 3.95, "neighbours": 1, "spins": "parallel", "J_meV": -15.4}]}, "structure": {"cell": {"a": 7.672, "b": 3.935, "c": 7.871, "beta": 90.18}, "sites": [["Ba", "2m", 0.0002, 0, 0.7511], ["Nd", "2m", 0.4982, 0, 0.7699], ["Co", "2n", 0.2513, 0.5, 0.001], ["Co", "2n", 0.2535, 0.5, 0.4991], ["O", "1b", 0, 0.5, 0], ["O", "1e", 0.5, 0.5, 0], ["O", "1f", 0, 0.5, 0.5], ["O", "2m", 0.2691, 0, 0.9998], ["O", "2m", 0.3021, 0, 0.5011], ["O", "2n", 0.2937, 0.5, 0.7278], ["O", "2n", 0.2989, 0.5, 0.2731]], "relaxed_in": "r²SCAN+U (U = 2.3 eV on Co)", "starting_structure": "a measured one from the Crystallography Open Database"}, "ground_state": {"method": "r²SCAN+U", "program": "our DFT code", "energy_above_hull_meV_per_atom": 17, "magnetic_order_without_4f_moments": "antiferromagnetic"}, "notes_on_the_results": {"notes": ["An oxide or a halide without a gap is often a false metal, whose couplings can be far from the real crystal's.", "In this calculation it is a metal. The moments on O1 (0.13 μB), O6 (0.16 μB) and O7 (0.16 μB) count as induced, and not as spins. The 4f spins of Nd are left out, since those electrons are held in the core. So these results are for the other spins alone. In the real crystal the 4f spins couple to those, which can change the order, its temperature and its magnons, most where the other spins' own couplings are weak.", "All of one atom's couplings add up to: Co1 +164, Co2 +158 meV. In such a sum each counts as positive where it favours this order. The model fades them out between 7 and 14 Å, and each sum is of the faded ones, though the chief couplings are given whole. In the model, parallel spins lie 83 meV per spin above this order, with the structure held.", "Cooled in UppASD, the model ends in a spiral or canted state, 2.5 meV per spin below this order. That gain is 3.0% of the cooled state's energy. In that state the Co1–Co2 pairs at 3.92 Å that are opposed in this order have a mean cosine of −0.77, and the Co1–Co2 pairs at 3.95 Å that are parallel in this order have a mean cosine of −0.09.", "In a classical Monte Carlo (UppASD) the cooled state orders at 262 K, against 642 K in mean field. Since that state isn't the collinear order that was calculated, neither of its temperatures is given as a value. Couplings from small turns may not hold so far from the calculated order, so they suggest only that turning some spins would lower it.", "The remaining notes are on the crystal's structure and ground state.", "The crystal's structure is within 0.1 Å of space group Pmmm.", "The crystal's relaxation began in space group Pmmm with 19 atoms in the primitive cell, and didn't keep that symmetry.", "Another structure of this formula, one from the Materials Project in space group I4/mmm, lies 9 meV per atom below the crystal.", "The crystal comes out as a metal with its U, which suits insulators: a U favours moments, and an order of charges or orbitals that would open a gap can be missed."]}, "run_times": {"this_property": ["Our DFT code, r²SCAN single point (38 atoms, 36 k-points, spin-polarised, light settings): 48 s on 16 vCPUs (AMD EPYC).", "Our DFT code, r²SCAN single point with exchange couplings (38 atoms, 200 k-points, spin-polarised): 2.7 h on 32 vCPUs (AMD EPYC).", "UppASD, classical Heisenberg Monte Carlo temperature scan with the model's ground state (8 spins and 742 couplings per cell, supercells of some thousands of spins): 83 s on 16 vCPUs (AMD EPYC).", "Together these used 88 vCPU-hours."]}}